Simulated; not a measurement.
{"formula": "Na2SnGeO5", "space_group": "P4/nmm", "property": "band gap", "method": {"name": "HSE06, without phonons or spin–orbit coupling, but for the values that name the coupling", "program": "dft", "known_error": "In our tests on 31 oxides and halides of Zn, Cd, Ga, In, Ge, Sn or Sb, HSE06's gap was nearly always narrower than the measured one, by 0.55 eV on average."}, "notes": ["The change that spin–orbit coupling makes to the gap is from HSE06 made self-consistent with it.", "Coordinates of k are in the reciprocal axes of the conventional cell."], "structure": {"origin_choice": 2, "cell": {"a": 6.686, "c": 5.274}, "sites": [["Na", "4d", 0, 0, 0], ["Sn", "2c", 0.25, 0.25, 0.4446], ["Ge", "2b", 0.75, 0.25, 0.5], ["O", "2c", 0.25, 0.25, 0.8099], ["O", "8i", 0.25, 0.5391, 0.3034]], "relaxed_in": "r²SCAN", "starting_structure": "a calculated one from the Open Quantum Materials Database"}, "values": {"band_gap_eV": 3.74, "gap_type": "direct", "valence_top_at": "Γ", "conduction_bottom_at": "Γ", "least_direct_gap_eV": 3.74, "band_gap_with_spin_orbit_eV": 3.73, "least_direct_gap_with_spin_orbit_eV": 3.73}, "ground_state": {"method": "r²SCAN", "program": "dft", "energy_above_hull_meV_per_atom": 45, "band_gap_eV": 2.66, "band_gap_with_spin_orbit_eV": 2.65, "magnetic_order": "none"}, "notes_on_the_results": {"notes": ["The valence bands are as high at a point near k = (0, 0, 0.33), to within 0.01 eV."]}, "run_times": {"this_property": ["HSE06 single point with band energies, 2 runs (18 atoms): 11 s (54 k-points, bands at 5 k-points) and 17 s (16 k-points, bands at 2 k-points) on 16 vCPUs.", "HSE06+SOC single point with band energies (18 atoms, 16 k-points, bands at 2 k-points): 94 s on 16 vCPUs (Intel Xeon).", "Together these used 33 vCPU-minutes."]}}